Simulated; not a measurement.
{"formula": "Sc4ZrO", "space_group": "C2/c", "property": "phonon-limited electrical resistivity", "method": {"name": "An attempt at harmonic phonons and their coupling to the electrons by linear response in r²SCAN, without spin–orbit coupling, and then at the Boltzmann equation, whose result our own script scales to the converged plasma energy", "program": "dft", "known_error": "In our tests it gave 0.35 to 1.6 times the measured resistivities of 37 compounds, and typically 0.85 times."}, "notes": ["Spin fluctuations are left out, and if they are strong here they would add to the resistivity."], "caution": "Some of these results are doubtful; see the notes after them.", "values": {"resistivity_300K_microohm_cm": null}, "structure": {"cell": {"a": 14.348, "b": 5.662, "c": 6.083, "beta": 105.02}, "sites": [["Sc", "8f", 0.1001, 0.0929, 0.9423], ["Sc", "8f", 0.2025, 0.4362, 0.6631], ["Zr", "4e", 0, 0.4018, 0.25], ["O", "4c", 0.25, 0.25, 0]], "relaxed_in": "r²SCAN", "starting_structure": "a calculated one from the Alexandria database"}, "ground_state": {"method": "r²SCAN", "program": "dft", "energy_above_hull_meV_per_atom": 25, "magnetic_order": "antiferromagnetic", "kind_of_order_is_decided_in_this_method": false}, "notes_on_the_results": {"notes": ["No value is given. The ground state has moments, which a run in PBEsol didn't keep, and this calculation is of the crystal without them.", "The run's numbers follow all the same. They may be far off.", "The DFT code relaxed the crystal again in r²SCAN, where its volume is 0.2% smaller. Linear response gave its harmonic phonons and their coupling to the electrons, on a mesh that stands for a supercell 11 Å wide. The electrons' smearing of 0.4 eV, with which the phonons were calculated, can hide a weak charge-density wave. For the sums over the Fermi surface, the phonons and their coupling were interpolated onto a much denser mesh.", "By the Boltzmann equation, phonons give a perfect crystal 155 μΩ cm at 300 K, as the inverse of its mean conductivity. Its principal values are 95.9 at 35° to c, 221 along b and 226 at 50° to a.", "Carriers, in r²SCAN: a plasma energy of 1.80 eV, 0.97 states per eV per atom at the Fermi level, and a root mean square speed of 0.16 × 10⁶ m/s. The plasma energy is a root mean square over directions. Its principal values are 1.44 at 52° to a, 1.47 along b and 2.35 at 37° to c.", "Scattering: λ = 0.42, and λ_tr = 0.43 with each collision counted by how much it turns the current. Half of λ_tr comes from phonons under 19.4 meV. The lifetime, by Drude's formula, is 9.73 fs.", "In μΩ cm, the resistivity is 1207 λ_tr over the square of the plasma energy in eV, times 0.94 for how fully 300 K excites the phonons, and times 1.02 for the rest: the current favours the states that scatter least, and the bands change within kT of the Fermi level. With only the temperature and the phonons' excitation changed, as in Ziman's formula, it rises by 0.373% per K at 300 K, and falls to 21.2 μΩ cm at 77 K, where that formula errs high. Half of the resistivity at 77 K comes from phonons under 15.6 meV.", "The mean free path, weighted by the current, is 1.97 nm. That is so short that a real crystal's resistivity would begin to saturate, below this value. A square wire 8 nm wide along a, the best of three directions at right angles, would have 177 μΩ cm, if its walls scatter every electron diffusely. Wires in other directions may differ: in our two tests on cubic metals, they gave up to 7% more in NiAl, and about twice as much in ReO₃.", "By Drude's formula, the resistivity is scaled from the plasma energy on the Fermi surface's mesh to the converged one. The mean free path isn't scaled, and its change with the mesh isn't given. With an eighth of the points on the mesh for the Fermi surface, the resistivity comes out within 1%, and the wire's differs by 1%. The density of states on the mesh for the Fermi surface is 4% below the converged one, so λ is probably about as much too low. The figure that is given for the states at the Fermi level is the converged one, and not the mesh's. The phonons' own mesh wasn't refined. At q = (0.5, 0.5, 0), q = (0.5, 0.5, −0.5), q = (1, 0, 0) and q = (1, 0, −0.5) in the reciprocal axes of the cell that is given, where a distortion would double the primitive cell, the phonons are merely interpolated, so an instability there could be missed.", "The remaining notes are on the crystal's structure and ground state.", "The magnetic order is undecided, since the lowest states are too close to rank with confidence. DFT often gives a metal weak moments that the real one lacks, so this one's may not be real."]}, "run_times": {"this_property": ["r²SCAN single point (12 atoms, 48 k-points): 12 s on 4 vCPUs (Intel Xeon).", "r²SCAN single point (12 atoms, 405 k-points): 12 s on 16 vCPUs (AMD EPYC).", "r²SCAN relaxation (12 atoms, 200 k-points, 5 steps): 14 s on 16 vCPUs (AMD EPYC).", "r²SCAN DFPT electron–phonon coupling with its ground state, Boltzmann resistivity and Eliashberg equations (12 atoms, 162 k-points, 6-point q-mesh, 3,072-point fine k- and q-mesh): 37 min on 60 vCPUs (AMD EPYC).", "Together these used 37 vCPU-hours."]}}